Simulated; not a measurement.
{"formula": "RbBiBeS3", "space_group": "P2_1/m", "property": "refractive index and optical absorption", "method": {"name": "r²SCAN with spin–orbit coupling, by independent particles, with the shift that would give HSE06's gap without the coupling, and without excitons, local fields or phonons", "program": "dft", "known_error": "In our tests it missed 15 measured gaps of compounds of Tl, Pb or Bi by 0.4 eV on average, mostly too low, and eight refractive indices were 4% too high."}, "notes": ["Each transition is smeared by 0.1 eV, which limits how well an onset is placed.", "The remaining notes are on the crystal's structure and ground state.", "Without spin–orbit coupling, the gap in r²SCAN+rVV10 of a compound of Pb, Bi or Po can be far wider than the real one, as it is in PbTe and Bi₂Te₃.", "With spin–orbit coupling a gap in r²SCAN+rVV10 is usually too narrow, so it needn't be nearer the real one than the gap without."], "structure": {"cell": {"a": 9.059, "b": 3.876, "c": 9.442, "beta": 106.13}, "sites": [["Rb", "2e", 0.2214, 0.25, 0.1766], ["Bi", "2e", 0.1491, 0.25, 0.6564], ["Be", "2e", 0.5981, 0.25, 0.0755], ["S", "2e", 0.4847, 0.25, 0.849], ["S", "2e", 0.839, 0.25, 0.1313], ["S", "2e", 0.8488, 0.25, 0.5656]], "relaxed_in": "r²SCAN+rVV10", "starting_structure": "a calculated one from the Alexandria database"}, "values": {"refractive_index_at_long_wavelengths": 2.46, "electronic_permittivity": 6.07, "refractive_index_at_589_nm": 2.82, "refractive_index_at_589_nm_by_polarisation": {"at 15° from a": 2.42, "at 31° from c": 2.99, "along b": 3.01}, "birefringence_at_long_wavelengths": 0.322, "birefringence_at_589_nm": 0.595, "abbe_number": null, "onset_of_direct_absorption_at_1_per_μm_eV": 2.26, "onset_above_band_gap_eV": 0.17, "onset_of_direct_absorption_at_10_per_μm_eV": 2.4, "direct_absorption_at_589_nm_per_μm": 0, "efficiency_of_an_ideal_solar_cell_0.5_μm_thick_by_direct_absorption_percent": 15.7}, "ground_state": {"method": "r²SCAN+rVV10", "program": "dft", "energy_above_hull_meV_per_atom": 70, "magnetic_order": "none"}, "notes_on_the_results": {"notes": ["Every transition is moved up by 0.42 eV, which without the coupling would make the least direct gap 2.93 eV, as in HSE06. The coupling narrows r²SCAN's least direct gap by 0.67 eV, to 1.83 eV, which the shift makes 2.26 eV. It narrows r²SCAN's band gap by 0.53 eV, and the same change turns the 2.62 eV in HSE06 into 2.09 eV.", "The polarisations' onsets lie close together: their spread, from where one reaches 1 per μm to where all do, is 0.07 eV.", "Up to 9 eV, the mean ε₂, smoothed by 0.1 eV, has peaks of 2.4 at 2.5 eV, 7.3 at 5.1 eV and 5.1 at 8.3 eV.", "The mean index rises by 0.1166 from 656 to 486 nm, for an Abbe number of 15.6, which doesn't count, since the crystal absorbs at or near those wavelengths.", "Sunlight (AM1.5G) offers 12.7 mA/cm² above the band gap of 2.09 eV, of which a film 500 nm thick on a mirror, with no reflection at its front, absorbs 9.6 by direct transitions. With only the radiative loss of a perfect absorber with that gap, a film's efficiency would be 15.7%.", "Without the coupling, by the same functional and shift, absorption would reach 1 per μm at 2.95 eV, which is 0.33 eV above its band gap of 2.62 eV; the spread between polarisations would be 0.19 eV; the index at 589 nm would be 2.56; the Abbe number would be 10.1; a film's efficiency would be 4.3%."]}, "run_times": {"this_property": ["r²SCAN single point, 2 runs (12 atoms): 11 s (30 k-points) and 31 s (120 k-points) on 4 vCPUs (Intel Xeon).", "r²SCAN single point with band energies (12 atoms, 30 k-points, bands at 85 k-points): 8 s on 16 vCPUs (Intel Xeon).", "r²SCAN single point with band energies, 3 runs (12 atoms, 30 k-points): from 18 s (bands at 15 k-points) to 30 s (bands at 49 k-points) on 4 vCPUs (Intel Xeon), summing to 68 s.", "HSE06 single point with band energies (12 atoms, 30 k-points, bands at 5 k-points): 22 s on 16 vCPUs (AMD EPYC).", "r²SCAN+SOC single point with band energies (12 atoms, 30 k-points, with a search for the band edges over many further k-points): 14 s on 16 vCPUs (Intel Xeon).", "r²SCAN+SOC single point with independent-particle optics (12 atoms, 48 k-points, 1,296-point k-mesh for the optics, 204 bands): 4.3 min on 16 vCPUs (AMD EPYC).", "r²SCAN single point with independent-particle optics (12 atoms, 48 k-points, 1,296-point k-mesh for the optics, 102 bands): 46 s on 16 vCPUs (Intel Xeon).", "r²SCAN single point with independent-particle optics (12 atoms, 48 k-points, 102 bands, k·p interpolation between the k-points): 91 s on 4 vCPUs (Intel Xeon).", "Together these used 1.8 vCPU-hours."]}}